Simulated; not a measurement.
{"formula": "BaRuGa3", "space_group": "Pm-3m", "property": "Mössbauer parameters", "of": {"nucleus": "99Ru"}, "method": {"name": "r²SCAN", "program": "dft", "known_error": "In our tests its isomer shifts missed 11 measured ones by 0.06 mm/s on average, of a range of 1.9."}, "notes": ["The parameters are for atoms at rest. Velocities are for the γ ray of 89.4 keV.", "The isomer shift is against Ru metal, from the density at the nucleus by a straight line that is fitted to the measured shifts of 11 sites. Four of those are complex ions, which we calculated in salts of our own choice."], "values": {"sites": {"Ru": {"isomer_shift_mm_per_s": -0.26, "quadrupole_coupling_mm_per_s": 0}}}, "structure": {"cell": {"a": 4.833}, "sites": [["Ba", "1a", 0, 0, 0], ["Ru", "1b", 0.5, 0.5, 0.5], ["Ga", "3c", 0, 0.5, 0.5]], "relaxed_in": "r²SCAN", "starting_structure": "a calculated one from the Alexandria database"}, "ground_state": {"method": "r²SCAN", "program": "dft", "energy_above_hull_meV_per_atom": 0, "magnetic_order": "none"}, "notes_on_the_results": {"notes": ["By Löwdin's projections, Ru's d orbitals hold 7.52 electrons. These counts move charge from anions to cations, so they compare only between sites with like neighbours, and to about 0.03 electron."]}, "run_times": {"this_property": ["r²SCAN single point with electric field gradients, 2 runs (5 atoms): 12 s (13×13×13 k-mesh) and 15 s (3,456 k-points) on 4 vCPUs (AMD EPYC).", "r²SCAN single point (5 atoms, 864 k-points): 11 s on 4 vCPUs (AMD EPYC).", "Together these used 2.5 vCPU-minutes."]}}